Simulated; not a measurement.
{"formula": "La2MgMnO6", "space_group": "R-3", "property": "magnetocrystalline anisotropy and orbital moments", "method": {"name": "r²SCAN with spin–orbit coupling, in the projected form, by second variation", "program": "dft", "known_error": "On insulators with first-row d³ or high-spin d⁵ ions in our tests, it missed the measured anisotropy by up to 0.35 meV per magnetic atom. On eight of those in the DFT code, second variation missed by up to 0.13 meV, which was half of that crystal's measured value, and gave the wrong sign for one with a tiny anisotropy. r²SCAN has no unique form for spins that can tilt. On 60 random magnets with small cells, in the DFT code but with older PAW data and coarser k-meshes, the spin–orbit part in its multicollinear form, which we trust less, differed from the projected form's by a median of 21%, and had the other sign for 6. In the projected form, second variation came within 10% of self-consistent runs for 56 of the 58 of those that had both."}, "notes": ["These values belong to the calculated collinear order, which may well not be the real one, and another order would have others.", "Spin–orbit coupling is added to the collinear state by second variation. In r²SCAN the spin moments within atomic spheres are Mn ±2.47 μB. This calculation leaves out the U, so its moments and gap differ from the ground state's. Without spin–orbit coupling, and on a rough k-mesh, the gap is about 3.1 eV.", "The anisotropy is for 0 K, and includes the dipolar energy. We haven't tested the orbital moments against measurements.", "The remaining notes are on the crystal's structure and ground state.", "In our tests on oxides, the gap in r²SCAN with a U missed measured ones by 0.5 eV on average, and was about as often too wide as too narrow.", "r²SCAN+U can choose the wrong magnetic order, or give one to a crystal that really has none."], "caution": "Some of these results are doubtful; see the notes after them.", "structure": {"cell": {"a": 5.517, "c": 13.283}, "sites": [["La", "6c", 0, 0, 0.2505], ["Mg", "3a", 0, 0, 0], ["Mn", "3b", 0, 0, 0.5], ["O", "18f", 0.0138, 0.4483, 0.2479]], "relaxed_in": "r²SCAN+U (U = 1.7 eV on Mn)", "starting_structure": "a calculated one from the Materials Project"}, "values": {"anisotropy_constant_MJ_per_m3": 0.038, "anisotropy_energy_meV_per_magnetic_atom": 0.027, "easy_axis": "[−0.17 0.22 1]", "hard_axis": "[1 −0.58 0.08]", "direction_is_clear_of_the_known_error": false, "orbital_moments_μB": {"spins along [−0.17 0.22 1]": {"Mn": -0.014}, "spins along [0.84 1 −0.01]": {"Mn": -0.012}}}, "ground_state": {"method": "r²SCAN+U", "program": "dft", "energy_above_hull_meV_per_atom": 0, "magnetic_order": "antiferromagnetic"}, "notes_on_the_results": {"notes": ["In the calculated order, spins are opposed in 2/3 of the Mn–Mn pairs at 5.45 Å and in 2/3 at 5.52 Å. The real crystal's pattern can be another.", "The easiest direction comes out as [−0.17 0.22 1]. Spins along [0.84 1 −0.01] cost 0.0274 meV per magnetic atom more, and along [1 −0.58 0.08], the hardest, 0.0323. The barrier between the first two is K = 0.0376 MJ/m³. K is less than semilocal functionals usually miss by in an insulator, so which direction is easier isn't settled. The order has less symmetry than the crystal, and this is for the domain whose spins are reversed by the shortest step along [211] and kept by that along [1 −1 −1].", "In meV per magnetic atom, the energy along [0.84 1 −0.01] less that along [−0.17 0.22 1] is made of +0.0300 from spin–orbit coupling in second variation and −0.0026 from the dipolar fields between the atoms (without a sample's shape). Half the change in each element's spin–orbit energy is La +0.0046, Mg +0.0000, Mn +0.0258, O −0.0003. That splits what two elements cause together equally between them, and would add up to the first part if second order were exact.", "Orbital moments are means over a site's atoms, projected on orthogonalised (Löwdin) atomic orbitals, in second variation, and positive where parallel to the atom's spin.", "The dipolar part is summed over the spin density of the run without spin–orbit coupling. It leaves out each atom's field on itself, taking an atom to be all the points that lie nearest to it. With touching spheres as the atoms, it would be −0.0017 meV per magnetic atom, in place of −0.0026.", "In its projected form, r²SCAN sees the spin density only along the direction that is being tested, so a tilt of the spins away from that direction has no exchange field.", "The finest k-mesh has 320 points, with a smearing of 0.05 eV. The directions are compared by their free energies at that smearing. The PAW data and the cutoff, of 594 eV, are the defaults of the DFT code."]}, "run_times": {"this_property": ["r²SCAN single point (20 atoms, 40 k-points, spin-polarised): 48 s on 4 vCPUs (Intel Xeon).", "NumPy and SciPy, dipolar sum over the spin density: 19 s on 4 vCPUs (Intel Xeon).", "r²SCAN single point with force-theorem magnetic anisotropy, continued from the converged state, 2 runs (20 atoms, 40 k-points, spin-polarised): 3.1 min and 13 min (320-point k-mesh for the non-self-consistent bands) on 4 vCPUs (Intel Xeon).", "Together these used 70 vCPU-minutes."]}}